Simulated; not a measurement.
{"formula": "ScUBr6", "space_group": "C2/m", "property": "magnetic ground state among collinear orders", "method": {"name": "r²SCAN+rVV10", "program": "dft", "known_error": "On compounds of Ce, Yb and the actinides in our tests, it told rightly whether a magnet has a net moment or is an antiferromagnet in 29 of 41, and gave moments to 30 of 43 that have no magnetic order. Its competing phases and elements may have used any of our builds. Put on one zero, their energies agreed within 0.13 meV per atom in nine of ten, but about one magnetic run in fifty ended in another state."}, "notes": ["The moments are spins alone, and a site's is that within a sphere whose radius is about 0.4 of its atom's shortest bond.", "The values with spin–orbit coupling rest on a further run, with no atom moved and the spins started along c. All the others leave it out. A small change in an actinide's spin doesn't show that the coupling matters little.", "A partly filled 5f shell has several states in r²SCAN, and a calculation can end in one that is up to 0.1 eV per atom above the lowest, with another gap and another ranking of the magnetic orders.", "The moments on uranium are the spins alone, without the orbital moment, which opposes the spin and is usually as large or larger. The real moments on uranium, and their order, may be quite different, or they may vanish.", "r²SCAN puts the filled 5f levels of uranium too high and the empty ones too low, so the real gap may be much wider than r²SCAN's, as it was by 1.5 to 2 eV in our tests of three dioxides.", "With spin–orbit coupling a gap in r²SCAN+rVV10 is usually too narrow, so it needn't be nearer the real one than the gap without."], "caution": "Some of these results are doubtful; see the notes after them.", "values": {"magnetic_order": "antiferromagnetic", "kind_of_order_is_decided_in_this_method": false, "net_moment_μB_per_formula_unit": 0.0, "site_moments_μB": {"U": [2.72, -2.72]}, "with_spin_orbit": {"sizes_of_spin_moments_μB": {"U": 2.6}}, "without_it_on_the_same_k_points": {"sizes_of_spin_moments_μB": {"U": 2.72}}, "list_of_orders": [{"order": "the ground state's order (spins opposed in half of the U–U pairs at 6.74 Å and all at 6.85 Å)", "energy_meV_per_magnetic_atom": -28}, {"order": "spins opposed in half of the U–U pairs at 6.74 Å and none at 6.85 Å", "energy_meV_per_magnetic_atom": -28}, {"order": "spins opposed in all of the U–U pairs at 6.74 Å and none at 6.85 Å", "energy_meV_per_magnetic_atom": -27}, {"order": "spins opposed in all of the U–U pairs at 6.74 Å and all at 6.85 Å", "energy_meV_per_magnetic_atom": -27}, {"order": "parallel spins", "energy_meV_per_magnetic_atom": 0}]}, "structure": {"cell": {"a": 6.879, "b": 11.595, "c": 6.838, "beta": 107.22}, "sites": [["Sc", "2a", 0, 0, 0], ["U", "2d", 0, 0.5, 0.5], ["Br", "4i", 0.2472, 0, 0.7683], ["Br", "8j", 0.2234, 0.1631, 0.2349]], "relaxed_in": "r²SCAN+rVV10", "starting_structure": "a calculated one from the Alexandria database"}, "ground_state": {"method": "r²SCAN+rVV10", "program": "dft", "energy_above_hull_meV_per_atom": 82}, "notes_on_the_results": {"notes": ["By their coarse meshes of k-points, the list's energies can be several meV off.", "The magnetic order is undecided, since the states that were compared may fill their orbitals differently. The values are for the one that ends lowest. Spins are opposed in half of the U–U pairs at 6.74 Å and in all at 6.84 Å. The spins form alternating (1 1 −1) layers, 5.0 Å apart. With its spins parallel, the net moment is 3.00 μB per formula unit, which counts the spin outside the spheres too.", "This is the lowest state found from 11 collinear starts. The list's distances and energies, per U, are from rougher runs with fewer k-points, on the structure relaxed from parallel spins. With the two compared states relaxed and with the full k-points, this state lies 27 meV per U below parallel spins. The list leaves out further states, from −27 up.", "Started afresh as the opposed orders were, parallel spins lie at −29 meV per U too, with another filling of the orbitals. So the differences from parallel spins in the list aren't couplings of the spins, and the order is in doubt."]}}